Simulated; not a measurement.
{"formula": "Ba4ZrAs4", "space_group": "P4_2/nmc", "property": "lattice thermal conductivity", "of": {"temperature_K": 300}, "method": {"name": "the phonons' Boltzmann equation with three-phonon, four-phonon and isotope scattering, and wave-like tunnelling between branches, on forces from r²SCAN+rVV10", "program": "The DFT code, phono3py 4.13 and FourPhonon 1.3, with our own scripts for the force constants", "known_error": "In our test of r²SCAN near 300 K on 44 crystals that are bonded in three dimensions, it lay typically 13% above single crystals' measured values and 50% above polycrystals', and one in ten was off by a factor of 2."}, "notes": ["The crystal is taken as perfectly ordered, and any mixing of its elements on one kind of site, as in a solid solution, would usually lower the conductivity, and greatly if their masses differ widely.", "The conductivity is a mean over directions, for the perfect lattice as it is at 0 K, whether or not that survives to this temperature.", "The force constants were fitted to the forces in 66 randomly displaced supercells, with Born charges found by perturbation theory with r²SCAN.", "The strongest bonds set the cubic forces' share, which says little of a loosely held atom.", "The carriers' medians are weighted by the heat that each mode carries, and that of the free path needn't be the product of the other two. These medians follow whichever modes still carry the heat, so more scattering can raise them.", "Branches are counted from the lowest at each wavevector.", "The phonons' mesh has 441 wavevectors, and a listed mode's share of the heat is that of all its equivalent wavevectors together. The modes nearest Γ also stand for the longer waves that the mesh misses, so their shares, and those of the lowest frequencies, depend on the mesh.", "Tunnelling between branches is in the conductivity, and is left out of the shares of the heat and of the medians.", "Wavevectors q are in the reciprocal axes of the conventional cell.", "The remaining notes are on the crystal's structure and ground state.", "The gap in r²SCAN+rVV10 is typically 20 to 30% too narrow, by our tests."], "values": {"conductivity_W_per_m_K": 1.3, "conductivity_by_axis_W_per_m_K": {"a": 1.3, "b": 1.3, "c": 1.3}, "isotopically_pure_conductivity_W_per_m_K": 1.3, "conductivity_in_100_nm_grains_W_per_m_K": 0.93, "conductivity_by_axis_within_one_100_nm_grain_W_per_m_K": {"a": 0.97, "b": 0.97, "c": 0.87}, "frequency_below_which_heat_is_carried_in_100_nm_grains_cm-1": {"50%": 37, "90%": 85}, "percent_of_heat_by_the_lowest_three_branches_in_100_nm_grains": 52, "lattice_thermal_diffusivity_mm2_per_s": 1.2, "isochoric_heat_capacity_MJ_per_m3_K": 1.14, "heat_carriers": {"median_free_path_nm": 30, "median_speed_km_per_s": 1.7, "median_lifetime_ps": 14, "percent_of_heat_capacity_that_carries_half_the_heat": 0.78}, "frequency_below_which_heat_is_carried_cm-1": {"50%": 27, "90%": 77}, "percent_of_heat_by_frequency_cm-1": {"0 to 10": 10, "10 to 20": 23, "20 to 30": 23, "30 to 40": 11, "40 to 50": 7, "50 to 60": 7, "60 to 70": 6, "70 to 80": 4, "80 to 90": 2, "90 to 100": 2, "over 100": 5}, "percent_of_heat_by_branch": {"1": 27, "2": 18, "3": 21, "4": 4, "5": 2, "6": 2, "7 to 54": 27}, "modes_that_carry_the_most_heat": [{"branch": 3, "at": "q = (1/7, 0, 1/9)", "equivalent_wavevectors": 8, "frequency_cm-1": 25, "speed_km_per_s": 3.3, "lifetime_ps": 34, "percent_of_heat": 6.1}, {"branch": 1, "at": "q = (1/7, 0, 0)", "equivalent_wavevectors": 4, "frequency_cm-1": 9, "speed_km_per_s": 1.8, "lifetime_ps": 170, "percent_of_heat": 4.9}, {"branch": 3, "at": "q = (1/7, 0, 0)", "equivalent_wavevectors": 4, "frequency_cm-1": 17, "speed_km_per_s": 3.4, "lifetime_ps": 42, "percent_of_heat": 4.5}, {"branch": 1, "at": "q = (0, 0, 1/9)", "equivalent_wavevectors": 2, "frequency_cm-1": 9, "speed_km_per_s": 1.7, "lifetime_ps": 190, "percent_of_heat": 2.7}, {"branch": 2, "at": "q = (0, 0, 1/9)", "equivalent_wavevectors": 2, "frequency_cm-1": 9, "speed_km_per_s": 1.7, "lifetime_ps": 190, "percent_of_heat": 2.7}, {"branch": 3, "at": "q = (0, 0, 1/9)", "equivalent_wavevectors": 2, "frequency_cm-1": 17, "speed_km_per_s": 3.2, "lifetime_ps": 45, "percent_of_heat": 2.2}, {"branch": 1, "at": "q = (1/7, 1/7, 1/9)", "equivalent_wavevectors": 8, "frequency_cm-1": 15, "speed_km_per_s": 1.7, "lifetime_ps": 52, "percent_of_heat": 2.1}, {"branch": 3, "at": "q = (1/7, 1/7, 1/9)", "equivalent_wavevectors": 8, "frequency_cm-1": 32, "speed_km_per_s": 3.5, "lifetime_ps": 12, "percent_of_heat": 2.0}], "heat_capacity_weighted_anharmonic_linewidth_percent_of_frequency": 2.2, "cubic_forces_at_classical_thermal_displacements_percent_of_harmonic": 19, "four_phonon_percent_of_heat_carrying_phonons_scattering": 7, "tunnelling_percent_of_conductivity": 11}, "structure": {"origin_choice": 2, "cell": {"a": 9.421, "c": 7.131}, "sites": [["Ba", "8g", 0.25, 0.0254, 0.5838], ["Zr", "2a", 0.75, 0.25, 0.75], ["As", "8g", 0.25, 0.5224, 0.044]], "relaxed_in": "r²SCAN+rVV10", "starting_structure": "a calculated one from the Alexandria database"}, "ground_state": {"method": "r²SCAN+rVV10", "program": "dft", "energy_above_hull_meV_per_atom": 3, "magnetic_order": "none"}, "notes_on_the_results": {"notes": ["The conductivity would be 7% higher without four-phonon scattering, and unchanged in the relaxation-time approximation.", "Our own correction for the longest sound waves, which phono3py's mesh samples poorly, gives 13% of the conductivity.", "The grains' walls are taken to scatter every phonon. The conductivity in grains includes 0.14 W/(m K) of tunnelling, which was calculated again with the walls' scattering added to the modes' widths. The values by axis within one grain include tunnelling.", "Tunnelling isn't calculated again for the mean values without four-phonon scattering and with one isotope of each element, but is held at 0.14 W/(m K).", "By the fitted force constants, the lowest optical mode at Γ is 36 cm⁻¹, moving the atoms mostly perpendicular to c, with 72% of its kinetic energy on Ba and 28% on As; and the lowest mode of the waves that double the cell, at M, is 30 cm⁻¹, with 52% of its kinetic energy on Ba and 39% on As. Under 40 cm⁻¹ the fit can be off by tens of cm⁻¹, and can hide a weak instability. A mode can be low because its atoms are heavy, so these shares needn't show which atom is held most loosely.", "A separate calculation of its harmonic spectrum, by frozen waves, found no imaginary mode at its own wavevectors."]}, "run_times": {"this_property": ["Drawing of randomly displaced supercells: 2 s on 4 vCPUs (AMD EPYC).", "r²SCAN+rVV10 single point, 70 runs: from 15 s (54 atoms, 4 k-points) to 89 s (90 atoms, 2×2×2 k-mesh) on 16 vCPUs, summing to 33 min.", "r²SCAN DFPT permittivity and Born charges with their ground state (18 atoms, 54 k-points, further k-points of its own for the field's response): 42 s on 16 vCPUs (AMD EPYC).", "phono3py and FourPhonon, phonon Boltzmann transport with three-phonon scattering and randomly sampled four-phonon processes, after a fit of force constants to given forces (18 atoms, 441 three-phonon q-points): 3.1 min on 16 vCPUs (AMD EPYC).", "Together these used 9.9 vCPU-hours."]}}